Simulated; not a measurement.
{"material": "amorphous Sb₇Se₇₂Te₂₁", "family": "selector and phase-change alloys", "design": {"base": "Se", "second": "Te", "second_percent": 21, "third": "Sb", "third_percent": 7, "fourth": null, "fourth_percent": 0}, "nominal_atomic_percent": {"Sb": 7.0, "Se": 72.0, "Te": 21.0}, "method": "One cell of this glass. A learned potential (a NEP) made a melt of about 100 atoms at 1400 K. The DFT code then cooled it on r²SCAN+rVV10's own forces, from 1200 to 300 K at 14 K/ps under 0.3 GPa, at Γ, with large-core PAW datasets, a cutoff of 300 eV, a smearing of 0.15 eV, steps of 10 fs and a loose convergence of the electrons. It then relaxed the atoms and the volume at 0 K, with its usual datasets. One cell's values scatter about the glass's. The load was chosen to bring six trial glasses near their measured densities when a learned potential cooled them. So fast a quench leaves more disorder than a real glass has, and the composition may really crystallise or unmix. The DFT code calculated the cells in r²SCAN+rVV10 at Γ, without spin. A cell counts as relaxed if no force is over 0.15 eV/Å. A learned potential proposes how the ions follow a strain or a field, and directions in which it slides are pinned. That can leave one cell's modulus a fifth too high. The moduli are Voigt's averages, an upper bound. Neighbours are counted within 0.4 Å of the sum of their covalent radii but not across four-membered rings, and their means are over the atoms. The mean bond length averages each kind of bond's median. The formation energy is from the elements' crystals, in the same build and at the same cutoff but on their own k-meshes, with no correction. The electrons' responses are plain r²SCAN's. ε∞ and the Born charges are by perturbation theory, on a shifted 2×2×2 mesh. The spectrum is the DFT code's, of independent electrons on a 2×2×2 mesh, with the empty bands raised by HSE06's shift. Tauc's line is fitted where α is 100,000 to 400,000 per cm. The index is at 1550 nm, from that spectrum alone. The index leaves out the defects' absorption, below the Tauc gap or under 0.25 eV in r²SCAN. From that cut up to the foot of the range of Tauc's fit, or to 0.2 eV above the cut if that is higher, ε₂ is capped by a curve of Tauc's form, (1 − cut/E)², which is scaled to meet the spectrum there, so that ε₂ falls to zero with no step. That shape is a choice. The cut, and the share of ε₂ that the cap keeps, are the whole glass's. A nearly gapless cell's index can be a fifth from the others'.", "check_against_measurements": "None of these values has been checked against measurements.", "atoms_in_the_cell": {"Sb": 8, "Se": 73, "Te": 21}, "density_g_per_cm3": 4.765, "youngs_modulus_gpa": null, "mean_coordination": 2.137, "mean_bond_length_angstrom": 2.517, "formation_energy_ev_per_atom": 0.041, "static_dielectric_constant": 17.844, "refractive_index": 3.154, "tauc_gap_ev": 1.123, "bulk_modulus_gpa": null, "shear_modulus_gpa": null, "electronic_dielectric_constant": 9.915, "hse06_gap_between_levels_at_gamma_ev": 1.038, "failures": [], "structure_relaxed_by_dft": {"cubic_cell_side_angstrom": 14.861, "positions_angstrom": {"Sb": [[0.067, 12.619, 14.497], [3.195, 12.458, 1.534], [10.26, 5.508, 6.478], [13.906, 9.22, 2.791], [3.681, 8.932, 6.455], [12.025, 5.713, 10.514], [8.382, 3.974, 9.602], [7.771, 13.518, 3.766]], "Se": [[9.239, 8.306, 0.218], [3.172, 7.685, 8.702], [4.33, 10.436, 11.393], [11.583, 0.155, 11.68], [12.476, 4.49, 7.5], [2.64, 14.593, 6.448], [5.445, 14.861, 10.872], [3.593, 5.488, 14.023], [12.259, 1.558, 5.845], [11.917, 9.11, 4.522], [7.332, 2.667, 13.307], [6.792, 7.868, 12.283], [8.55, 9.223, 12.923], [1.932, 3.37, 5.585], [4.189, 5.643, 11.732], [10.383, 4.416, 4.064], [1.292, 14.033, 2.438], [12.673, 2.186, 11.298], [6.773, 3.71, 2.602], [9.717, 0.156, 10.276], [6.514, 8.267, 6.662], [14.088, 11.768, 12.18], [10.004, 2.918, 1.092], [7.269, 10.286, 9.502], [5.915, 11.572, 8.109], [0.673, 1.968, 4.214], [2.156, 13.623, 13.15], [5.254, 5.218, 3.612], [13.599, 0.619, 14.317], [1.092, 4.204, 9.427], [1.955, 7.093, 14.445], [10.973, 3.674, 12.105], [1.001, 9.161, 5.512], [9.235, 10.063, 8.207], [4.114, 1.166, 2.437], [9.559, 6.26, 9.78], [5.413, 1.394, 13.638], [7.059, 6.181, 5.785], [3.153, 6.604, 5.448], [6.359, 0.584, 6.953], [4.906, 8.988, 13.154], [13.757, 9.467, 9.764], [3.108, 4.808, 2.465], [7.702, 12.055, 0.123], [0.039, 4.493, 12.28], [11.194, 14.765, 4.564], [3.726, 11.451, 3.882], [11.773, 11.224, 0.486], [6.616, 13.68, 1.427], [0.718, 13.474, 9.498], [9.397, 11.643, 3.135], [9.159, 0.909, 3.781], [13.659, 11.815, 7.011], [14.251, 12.865, 3.35], [6.302, 12.857, 11.915], [14.217, 7.996, 11.563], [10.763, 13.787, 0.869], [6.277, 5.542, 9.182], [4.482, 2.292, 9.221], [5.636, 4.763, 7.108], [12.479, 8.103, 8.338], [12.003, 7.586, 12.291], [10.483, 13.964, 8.295], [12.644, 8.793, 0.585], [8.357, 13.233, 13.069], [9.056, 3.333, 7.181], [9.11, 1.46, 14.391], [13.35, 2.894, 4.248], [0.215, 3.744, 1.231], [4.231, 2.488, 0.56], [6.158, 1.779, 3.72], [2.713, 13.13, 8.369], [1.721, 10.62, 0.497]], "Te": [[4.662, 13.552, 5.305], [7.897, 9.963, 4.599], [11.202, 4.839, 14.594], [12.677, 0.112, 1.889], [0.874, 11.702, 5.503], [11.61, 11.46, 12.837], [6.845, 13.976, 8.847], [1.113, 0.28, 11.404], [2.35, 7.195, 3.047], [2.291, 9.524, 10.19], [14.515, 5.7, 14.359], [13.976, 6.488, 7.001], [10.968, 11.63, 9.212], [6.066, 9.329, 2.649], [11.794, 11.547, 5.211], [11.189, 6.315, 2.517], [7.257, 7.232, 1.297], [14.115, 6.403, 3.009], [0.967, 1.814, 14.695], [0.887, 2.398, 7.764], [3.163, 3.31, 11.005]]}}, "notes_on_the_results": {"why_null": "Values of youngs_modulus_gpa, bulk_modulus_gpa and shear_modulus_gpa that aren't known to be sound are left out."}, "run_times": ["melt and quench on a learned NEP in LAMMPS, and an anneal on PET-MAD-S 1.6, of which only 4 hot melts are used here, 6 runs (98 to 102 atoms): 810 to 1,096 s each on 4 vCPUs (AMD EPYC).", "r²SCAN+rVV10 dynamics in the DFT code, for one of a quench's four stages, 16 runs (98 to 102 atoms): 191 to 331 s each on one H100.", "r²SCAN+rVV10 relaxation, 4 runs (98 to 102 atoms): 144 to 240 s each on 8 vCPUs (AMD EPYC).", "r²SCAN optical spectrum and HSE06 levels in the DFT code, 4 runs (98 to 102 atoms): 105 to 389 s each on 16 vCPUs (AMD EPYC, Intel Xeon).", "r²SCAN+rVV10 elastic constants in the DFT code, with the ions' moves proposed by the learned potential PET-MAD-S 1.6, 4 runs (98 to 102 atoms): 380 to 549 s each on 16 vCPUs (AMD EPYC, Intel Xeon).", "r²SCAN response to a field in the DFT code, 4 runs (98 to 102 atoms): 21 to 27 s each on one H100.", "r²SCAN+rVV10 force constants in the DFT code, along moves proposed by the learned potential PET-MAD-S 1.6, 4 runs (98 to 102 atoms): 130 to 354 s each on 16 vCPUs (AMD EPYC, Intel Xeon)."]}